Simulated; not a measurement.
{"formula": "B6P", "space_group": "R-3m", "property": "an insulator's quasiparticle gap, with spin–orbit coupling", "method": {"name": "G₀W₀ with spin–orbit coupling, starting from the crystal as relaxed in r²SCAN", "program": "dft", "run_in": "G₀W₀ from r²SCAN", "as_run": ["G₀W₀ from r²SCAN, by the DFT code, on the structure that r²SCAN relaxed in the DFT code, with the screening's full dependence on frequency and without phonons."], "in_general": "One step of many-body perturbation theory corrects the band edges, usually r²SCAN's. With elements beyond Ni, each then moves as spin–orbit coupling moves it in r²SCAN. Excitons and phonons are left out. On 23 heavy-atom crystals it missed measured gaps by 0.2 eV on average and 0.9 at worst, mostly too wide. Beyond those, CsF's was 0.8 too narrow. Copper's filled d levels make gaps about 1 eV too narrow, probably partly because our basis is incomplete. The DFT code calculates the quasiparticle levels, and r²SCAN's with and without the coupling. Our own scripts extrapolate the first in plane waves and k-points, interpolate them onto the crystal's denser bands, and add the coupling's effect.", "caveats": ["No parameter was fitted to measurement, but r²SCAN is G₀W₀'s usual start here because it came nearest to measured gaps in tests, which may have included this crystal."]}, "notes": ["G₀W₀ from r²SCAN, by the DFT code, on the structure that r²SCAN relaxed in the DFT code, with the screening's full dependence on frequency and without phonons."], "structure": {"cell": {"a": 5.98, "c": 11.829}, "sites": [["B", "18h", 0.1046, 0.8954, 0.3826], ["B", "18h", 0.1555, 0.8445, 0.5284], ["P", "6c", 0, 0, 0.0949]], "relaxed_in": "r²SCAN", "starting_structure": "a calculated one from the Materials Project"}, "values": {"band_gap_by_G₀W₀_in_eV": 3.36, "least_direct_gap_by_G₀W₀_in_eV": 3.63, "excess_of_the_least_direct_gap_over_the_band_gap_by_G₀W₀_in_eV": 0.27}, "notes_on_the_results": {"notes": ["Band gap by G₀W₀: 3.36 eV, indirect, from the zone-boundary point k = (0, 0, 1.5) to the zone-boundary point k = (0.5, 0, 0.5). The least direct gap is 3.63 eV, at the zone-boundary point k = (0.5, 0, 0.5). Here k is in the reciprocal axes of the conventional cell. No atom is heavy enough for spin–orbit coupling to matter, so it wasn't calculated.", "In r²SCAN, G₀W₀'s two edge states lie 2.67 eV apart. With bare exact exchange in place of r²SCAN's exchange and correlation they would lie 8.3 eV apart, so screening takes back 5.0 eV. The quasiparticles' weights Z are 0.80 at the top and 0.81 at the bottom.", "Convergence: 64 k-points, with the screening and the empty bands cut off at 100 eV, give an unconverged 3.30 eV. Extrapolating the mesh, from 32 and 64 points, changes that by −0.01 eV. Extrapolating the basis, by runs with harder PAW files and cutoffs of up to 400 eV on a coarser mesh, and by a remainder that is fitted to higher cutoffs in small cells, changes it by +0.07 eV. The numerical error is about ±0.07 eV, mostly from the basis."], "on_the_method": {"caveats": ["The numerical error is about ±0.07 eV, mostly from the basis."], "uncertainty_of_the_calculation": {"band gap": "0.07 eV"}}}, "run_times": {"this_calculation": ["G₀W₀@r²SCAN quasiparticle energies with their ground state, 5 runs (14 atoms): from 4 s (4 k-points, 300 bands, 100 eV screening cutoff) to 12 s (4×4×4 k-mesh, 300 bands, 100 eV screening cutoff) on 4 vCPUs (AMD EPYC), summing to 40 s.", "G₀W₀@r²SCAN quasiparticle energies with their ground state (14 atoms, 4 k-points, 2,241 bands, 400 eV screening cutoff): 13 s on 16 vCPUs (AMD EPYC).", "r²SCAN single point with band energies (14 atoms, 80 k-points, bands at 8 k-points): 3 s on 4 vCPUs (AMD EPYC).", "Together these used 6.3 vCPU-minutes."]}}